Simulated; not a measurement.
{"formula": "RbAg2PSeS3", "space_group": "Cm", "property": "spin–orbit splittings at the band edges", "method": {"name": "r²SCAN with spin–orbit coupling", "program": "dft", "known_error": "In our tests on 11 semiconductors with no atom heavier than tellurium, r²SCAN's split-off energies were typically 5% under the measured ones (in Carrier and Wei, arXiv:cond-mat/0403409), while its gaps are usually too narrow, and its spin splittings have had only one test against measurement (Sakano et al., arXiv:1205.3005)."}, "notes": ["The bands, and so the gap, were made self-consistent with spin–orbit coupling, with no atom moved.", "Coordinates of k are in the reciprocal axes of the conventional cell.", "The remaining notes are on the crystal's structure and ground state.", "r²SCAN puts Cu's and Ag's filled d levels too high, so such a compound's gap is typically 0.6 to 1.1 eV too narrow, and can close."], "structure": {"cell": {"a": 8.478, "b": 9.489, "c": 6.314, "beta": 130.4}, "sites": [["Rb", "2a", 0, 0, 0], ["Ag", "4b", 0.0136, 0.2546, 0.5354], ["P", "2a", 0.5256, 0, 0.0423], ["Se", "2a", 0.1959, 0, 0.652], ["S", "2a", 0.5432, 0, 0.3828], ["S", "4b", 0.1619, 0.3211, 0.0434]], "relaxed_in": "r²SCAN", "starting_structure": "a calculated one from the Open Quantum Materials Database"}, "values": {"r²SCAN_gap_without_the_coupling_eV": 1.4, "r²SCAN_gap_with_the_coupling_eV": 1.4, "valence_top_at": "zone-boundary point k = (1, 0, −0.5)", "conduction_bottom_at": "Γ", "valence_spin_splitting_meV": 0, "valence_spin_splitting_coefficient_α_eV_Å": 0.12, "conduction_spin_splitting_meV": 0, "conduction_spin_splitting_coefficient_α_eV_Å": 0.06}, "ground_state": {"method": "r²SCAN", "program": "dft", "energy_above_hull_meV_per_atom": 6, "magnetic_order": "none"}, "notes_on_the_results": {"notes": ["Without the coupling, neither edge is a threefold level that lies clear of the other bands, so no split-off energy is given.", "Spins at the valence edge: the band's two branches lie within 1 meV of each other. Near the zone-boundary point k = (1, 0, −0.5) they part by 2αk, with a linear coefficient α of 0.12 eV Å along [0 1 0] and next to nothing across it. The spins keep mostly to one axis, roughly along [1 0 1]. Their component along it makes up 94% of their squared length, with each direction of k weighted by its splitting squared. Rashba's pattern makes up 36% of the spins' squared length, with the same weights.", "Spins at the conduction edge: the band's two branches lie within 1 meV of each other. Near Γ they part by 2αk, with a linear coefficient α of 0.06 eV Å along [0 1 0], 0.05 roughly along [3 0 2], and next to nothing at right angles to both. The spins mix Rashba's pattern with Dresselhaus's. Their component along any one axis makes up at most 59% of their squared length, with each direction of k weighted by its splitting squared. Rashba's pattern makes up 64% of the spins' squared length, with the same weights."]}, "run_times": {"this_property": ["r²SCAN+SOC single point with band energies (8 atoms, 60 k-points, with a search for the band edges over many further k-points): 51 s on 16 vCPUs (AMD EPYC)."]}}